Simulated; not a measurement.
{"conductor": "Rh (fcc)", "space_group": "Fm-3m (225)", "shape": "a free-standing wire along [100]", "atoms_in_the_bare_cut's_repeat": "Rh9", "nominal_diameter_nm_at_r²SCAN's_lattice": 0.64, "series": ["The wires of Rh (fcc) along [100]"], "about": "The ballistic conductance counts the channels that are open along the current, with the atoms at rest. It's the most that this perfect periodic structure could pass, with ideal contacts, and isn't a resistivity: a real line conducts far less once it's longer than a mean free path, and roughness can scatter its surface's states most.", "method": "Plane-wave PAW DFT in VASP, in r²SCAN, PBEsol, RPBE and PBEsol+SOC, at 450 eV, with the datasets Rh_pv, about 11 Å of vacuum and no dipole correction. The structure is r²SCAN's, and in PBEsol and RPBE it's scaled evenly to that method's own bulk volume, without being relaxed again. PBEsol+SOC adds spin–orbit coupling to PBEsol's converged potential, without further self-consistency. The self-consistent run, which gives the work function, has a Gaussian smearing of 0.06 eV, and k-points that span 60 Å or more. In its fixed potential we took the bands and their slopes at 68 k-points in r²SCAN, on a mesh that is 4 times as fine near the Fermi level. Our own script then continued each level linearly across its cell of that mesh, found the chemical potential at 300 K, and averaged the number of open channels over the electrons' energies. The bulk's values are calculated likewise, along the same direction. The nominal diameter and cross-section are those of a cylinder that holds the conductor's atoms at the bulk's mean volume for an atom. The excess energy is at 0 K, over as much of the bulk crystal as its atoms make. 1 fΩ m² is 10⁻¹⁵ Ω m², and one quantum is 77.5 µS.", "structure_found_by": "Of the round cuts of about this diameter through the crystal, we took the one that breaks the fewest bonds for its girth, by a count of bonds and not by DFT. It keeps r²SCAN's bulk lattice along its axis, in the shortest repeat. PBEsol relaxed all its atoms, both as cut and from a shaken start with no symmetry. The shaken one ended no lower, to within 5 meV, so r²SCAN then relaxed the other. Longer repeats and other packings weren't searched, so it needn't be the lowest form, and a real wire might reconstruct or break up. r²SCAN's relaxation has 0.1 eV of smearing, and k-points that span 40 Å or more. With those it also tried a start with parallel moments and one with mixed signs. The cell is 0.199 eV lower with moments, so it was relaxed again with them, and the other methods start from those. Each method's final run also started from larger moments, whose state is taken, with no further relaxation, if it's over 3 meV lower. r²SCAN was also searched again with its final run's settings, from parallel and mixed moments, and the lowest settled state is taken if it's over 3 meV lower, in that method alone and with no further relaxation. Another magnetic order may be lower still.", "tests": "Our sums gave free electrons' exact conductance within 1% in one, two and three dimensions, but they can miscount at a node or a small gap, usually upwards, unless the mesh there is very fine. Several metals' bulk conductances are within about 1% of those that a second code, our DFT code, gave by another method, and CoSi's and CuAl2's within 3%. A finer mesh moved most tested bulks' by at most about 1%. In six wires, of Cu, Ru, Mo, NiAl, CoSi and NbAs, a cutoff of 600 eV, 5 Å more vacuum or denser k-points in the self-consistent run moved r²SCAN's conductance by at most 1.3%, its excess energy by 0.2% and its work function by 0.09 eV (2%). Two other settings matter more. ", "lab_check": "The conductance hasn't been checked against measurements. The work functions missed our check, on 24 clean faces of ten elements, in films of 1.5 nm or more, against Derry, Kern and Worth's recommended values (as arXiv:1902.07811 quotes them). On average r²SCAN's were 0.28 eV (5.9%) off, PBEsol's 0.20 eV (4.2%) and RPBE's 0.41 eV (8.7%), mostly too low, where our mark was 5%. Their changes between faces were 38 to 43% off, against a mark of 35%, though about 89% had the right sign.", "doubts": ["Some of these results are doubtful; see the notes after them."], "results": {"r²SCAN": {"ballistic_conductance_along": {"[100]": {"in_quanta_of_2e2_over_h": 6.73, "per_area_of_the_cross_section_per_fOhm_m2": 1.6, "the_bulk's_per_fOhm_m2": 2.38, "over_the_bulk's": 0.674, "quanta_with_the_chemical_potential_shifted_by_eV": {"-0.2": 5.86, "-0.1": 6.14, "+0.1": 6.73, "+0.2": 6.32}, "percent_in_the_up_spin": 49, "conductivity_over_the_bulk's_if_all_states_had_one_lifetime": 0.383}}, "density_of_states_at_the_chemical_potential_per_eV_and_atom_of_the_conductor": 1.59, "the_bulk's_density_of_states": 1.23, "work_function_eV": 4.36, "excess_energy_eV_per_atom": 1.516, "excess_energy_per_nominal_surface_J_m2": 2.84, "moments_in_the_atoms'_spheres_muB": {"least": 0.96, "most": 1.2, "sum": 9.66}}, "PBEsol": {"lengths_scaled_by": 0.9935, "ballistic_conductance_along": {"[100]": {"in_quanta_of_2e2_over_h": 2.47, "per_area_of_the_cross_section_per_fOhm_m2": 0.595, "the_bulk's_per_fOhm_m2": 2.39, "over_the_bulk's": 0.248, "quanta_with_the_chemical_potential_shifted_by_eV": {"-0.2": 4.84, "-0.1": 4.46, "+0.1": 4.33, "+0.2": 4.49}, "conductivity_over_the_bulk's_if_all_states_had_one_lifetime": 0.0495}}, "density_of_states_at_the_chemical_potential_per_eV_and_atom_of_the_conductor": 1.99, "the_bulk's_density_of_states": 1.24, "work_function_eV": 4.6, "excess_energy_eV_per_atom": 1.654, "excess_energy_per_nominal_surface_J_m2": 3.14, "moments_in_the_atoms'_spheres_muB": "none"}, "RPBE": {"lengths_scaled_by": 1.0128, "ballistic_conductance_along": {"[100]": {"in_quanta_of_2e2_over_h": 3.65, "per_area_of_the_cross_section_per_fOhm_m2": 0.847, "the_bulk's_per_fOhm_m2": 2.33, "over_the_bulk's": 0.364, "quanta_with_the_chemical_potential_shifted_by_eV": {"-0.2": 5.0, "-0.1": 4.04, "+0.1": 4.29, "+0.2": 4.69}, "percent_in_the_up_spin": 40, "conductivity_over_the_bulk's_if_all_states_had_one_lifetime": 0.099}}, "density_of_states_at_the_chemical_potential_per_eV_and_atom_of_the_conductor": 2.64, "the_bulk's_density_of_states": 1.38, "work_function_eV": 4.35, "excess_energy_eV_per_atom": 1.279, "excess_energy_per_nominal_surface_J_m2": 2.34, "moments_in_the_atoms'_spheres_muB": {"least": 0.41, "most": 0.68, "sum": 4.83}}, "PBEsol+SOC": {"lengths_scaled_by": 0.9935, "ballistic_conductance_along": {"[100]": {"in_quanta_of_2e2_over_h": 2.86, "per_area_of_the_cross_section_per_fOhm_m2": 0.69, "the_bulk's_per_fOhm_m2": 2.35, "over_the_bulk's": 0.294, "quanta_with_the_chemical_potential_shifted_by_eV": {"-0.2": 4.61, "-0.1": 4.3, "+0.1": 3.05, "+0.2": 4.23}, "conductivity_over_the_bulk's_if_all_states_had_one_lifetime": 0.0499}}, "density_of_states_at_the_chemical_potential_per_eV_and_atom_of_the_conductor": 2.17, "the_bulk's_density_of_states": 1.24}}, "agreement_on_the_conductance_per_area": {"[100]": {"range_across_methods_as_percent_of_their_mean": 108, "it_is": "below the bulk's in every method"}}, "inside_the_wire": {"about": "In r²SCAN. The shares of the conductance along [100] weigh each state by its projections on the atoms' spheres, which favour d orbitals.", "a_bond_joins_atoms_of_the_ideal_cut_within_A": 3.23, "percent_of_the_bulk's_bonds_lost": 41, "mean_change_in_a_bond's_length_percent": -2.1, "widest_distance_across_between_nuclei_A": 5.1, "percent_of_atoms_that_lost_a_bond": 89, "percent_of_the_conductance_on_those": 90}, "structure_in_r²SCAN": {"repeat_A": [[3.8045, 0.0, 0.0]], "currents'_directions": {"[100]": [1.0, 0.0, 0.0]}, "atoms_A": [["Rh", 0.0, 4.1, 7.101], ["Rh", 1.902, 5.42, 5.781], ["Rh", 1.902, 2.78, 8.422], ["Rh", 1.902, 5.42, 8.422], ["Rh", 1.902, 2.78, 5.781], ["Rh", 0.0, 6.672, 7.101], ["Rh", 0.0, 4.1, 4.53], ["Rh", 0.0, 4.1, 9.673], ["Rh", 0.0, 1.528, 7.101]], "their_moments_muB": [1.03, 1.18, 1.18, 1.18, 1.18, 0.96, 0.96, 0.96, 0.96]}, "notes_on_the_results": {"doubts": ["It has moments in r²SCAN, unlike the bulk in these runs. r²SCAN tends to overestimate a metal's moments, so they may be too large or spurious.", "The methods differ by over half on the largest moment, which is part of their spread.", "In PBEsol and PBEsol+SOC the conductance changes by over half within 0.1 eV of the chemical potential, so a small error in the levels would move it much."]}, "run_times": ["r²SCAN relaxation of a bulk crystal, in VASP, 2 runs (1 atoms): 15 to 30 s each on 16 vCPUs (AMD EPYC).", "r²SCAN bands of a bulk crystal, in VASP (1 atoms): 231 s on 16 vCPUs (Intel Xeon).", "PBEsol relaxation of a bulk crystal, in VASP, 2 runs (1 atoms): 5 to 12 s each on 16 vCPUs (AMD EPYC).", "PBEsol bands of a bulk crystal, in VASP (1 atoms): 99 s on 16 vCPUs (AMD EPYC).", "RPBE relaxation of a bulk crystal, in VASP, 2 runs (1 atoms): 14 to 16 s each on 16 vCPUs (AMD EPYC).", "RPBE bands of a bulk crystal, in VASP (1 atoms): 103 s on 16 vCPUs (AMD EPYC).", "PBEsol bands with spin–orbit coupling of a bulk crystal, in VASP (1 atoms): 323 s on 16 vCPUs (AMD EPYC).", "PBEsol relaxation of a wire, in VASP, 2 runs (9 atoms): 68 to 165 s each on 16 vCPUs (AMD EPYC, Intel Xeon).", "r²SCAN relaxation of a wire, in VASP, 2 runs (9 atoms): 193 to 484 s each on 16 vCPUs (AMD EPYC).", "r²SCAN single point of a wire, in VASP, 5 runs (9 atoms): 295 to 890 s each on 16 vCPUs (AMD EPYC, Intel Xeon).", "r²SCAN bands of a wire, in VASP (9 atoms): 2,402 s on 16 vCPUs (AMD EPYC).", "r²SCAN single point of a bulk crystal, in VASP (1 atoms): 63 s on 16 vCPUs (AMD EPYC).", "PBEsol bands of a wire, in VASP (9 atoms): 897 s on 16 vCPUs (AMD EPYC).", "PBEsol single point of a wire, in VASP (9 atoms): 236 s on 16 vCPUs (AMD EPYC).", "PBEsol single point of a bulk crystal, in VASP (1 atoms): 27 s on 16 vCPUs (AMD EPYC).", "RPBE bands of a wire, in VASP (9 atoms): 1,342 s on 16 vCPUs (AMD EPYC).", "RPBE single point of a wire, in VASP (9 atoms): 268 s on 16 vCPUs (AMD EPYC).", "RPBE single point of a bulk crystal, in VASP (1 atoms): 13 s on 16 vCPUs (Intel Xeon).", "PBEsol bands with spin–orbit coupling of a wire, in VASP (9 atoms): 1,602 s on 16 vCPUs (Intel Xeon)."]}